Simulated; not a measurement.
{"formula": "CaZnVF6", "space_group": "P-31c", "property": "orbital make-up of the electronic states", "method": {"name": "r²SCAN+U (U = 1 eV on V), with Löwdin's projections of the states", "program": "our DFT code", "known_error": "In our tests on eleven compounds of Cr to Ni, VASP's U, which acts on other orbitals than our DFT code's, gave the d states 1 to 9 points more of the valence edge, in one made the lowest empty state another band's, and moved the d states' centre up by up to 0.4 eV and the anion's p down by up to 0.6 in the five where those were compared, while another choice of orbitals often changes a share by 10 to 60% of itself."}, "notes": ["Our DFT code projects the states on free atoms' orbitals, made orthogonal by Löwdin's method, and our own script averages over energy, so counts and shares are approximate.", "A shell's centre is the mean energy of the middle 80% of its filled states, over all its element's atoms, and its marks are the means around their 10% and 90% points. Its count includes its share of the bonds, so a formally empty shell has one too.", "What a shell has below the lowest energy that is counted, as in the 2s bands of N, O and F, is left out, so its count can be short.", "In our tests against measurement (in arXiv:1505.05245 and arXiv:2007.11150), r²SCAN put the d states of Zn and Cd 1.6 to 3.2 eV too high.", "Energies are from the valence-band top, and states are counted down to −12 eV, or −17 for Zn 3d. A shell may have gaps between its marks, so its centre is a mean and needn't be a level. Weight in a distant band can pull a mark far out, and the centre too.", "The U lowers the filled states of the shell that it acts on and raises the empty ones, so these figures depend on its size.", "The shares of the highest filled and the lowest empty state are means over any states that are degenerate with them. Those within 0.3 eV can differ, since a flatter band nearby can outweigh that state.", "The empty d shell of Ca is projected on for the shares, and not for the counts.", "The d shell of Ca is wide enough to take in part of the neighbours' states, so its weight in the filled states can be too high.", "The remaining notes are on the crystal's structure and ground state.", "In our tests on five chlorides and bromides, the gap in r²SCAN with a U was up to 1.5 eV too narrow. We have tested no fluoride, whose gap may be several eV too narrow.", "r²SCAN+U can choose the wrong magnetic order, or give one to a crystal that really has none."], "caution": "Some of these results are doubtful; see the notes after them.", "values": {"filled_shells": {"Zn 3d": {"electrons_per_atom": 10.0, "centre_eV": -6.63, "lower_mark_eV": -8.0, "upper_mark_eV": -4.4}, "V 3d": {"electrons_per_atom": 3.4, "centre_eV": -0.72, "lower_mark_eV": -6.6, "upper_mark_eV": 0.0}, "F 2p": {"electrons_per_atom": 5.7, "centre_eV": -6.31, "lower_mark_eV": -7.9, "upper_mark_eV": -4.9}}, "shares_within_0.3_eV_of_the_valence_band_top_percent": {"V 3d": 92, "F 2p": 7, "the rest": 1}, "shares_within_0.3_eV_of_the_conduction_band_bottom_percent": {"F 2p": 5, "V 3d": 1, "the rest": 94}, "shares_of_the_highest_filled_state_percent": {"V 3d": 92, "F 2p": 7, "the rest": 1}, "shares_of_the_lowest_empty_state_percent": {"F 2p": 4, "V 3d": 1, "the rest": 95}, "other_spins_edge_below_the_valence_band_top_eV": 4.22, "other_spins_edge_above_the_conduction_band_bottom_eV": 0.18, "top_and_bottom_have_opposite_spins": false}, "structure": {"cell": {"a": 5.331, "c": 9.693}, "sites": [["Ca", "2b", 0, 0, 0], ["Zn", "2c", "1/3", "2/3", 0.25], ["V", "2d", "2/3", "1/3", 0.25], ["F", "12i", 0.0074, 0.3512, 0.1367]], "relaxed_in": "r²SCAN+U (U = 1 eV on V)", "starting_structure": "a calculated one from the Alexandria database"}, "ground_state": {"method": "r²SCAN+U", "program": "our DFT code", "energy_above_hull_meV_per_atom": 27, "magnetic_order": "ferromagnetic", "kind_of_order_is_decided_in_this_method": false}, "notes_on_the_results": {"notes": ["The rest of the states lies in shells that aren't named, such as most elements' outer s, or in no orbital, as between the atoms. At the conduction-band bottom it is so large that the named shells are a poor description. Most metals' empty p shells aren't projected on, so their neighbours' counts and shares take in part of that weight.", "The remaining notes are on the crystal's structure and ground state.", "The magnetic order is undecided, since the lowest states are too close to rank with confidence.", "The gap depends on the order: in r²SCAN+U and on the same k-points, another state, with opposed spins and no net moment, has a gap that is 0.09 eV wider."]}, "run_times": {"this_property": ["Our DFT code, r²SCAN+U single point with density of states, 2 runs (18 atoms, 108 k-points, 864-point k-mesh for the density of states, spin-polarised): 30 to 34 s each on 16 vCPUs (AMD EPYC).", "Of these, the runs added for the analysis of the shells (methods run: r²SCAN+U) used 8.0 vCPU-minutes.", "Of these, the runs added for the analysis of the band edges (methods run: r²SCAN+U) used 9.1 vCPU-minutes.", "A calculation may also rest on runs that weren't added for it."]}}